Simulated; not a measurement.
{"formula": "PuMg2CrH8", "space_group": "P-3m1", "property": "magnetic ground state among collinear orders", "method": {"name": "r²SCAN", "program": "dft", "known_error": "On compounds of Ce, Yb and the actinides in our tests, it told rightly whether a magnet has a net moment or is an antiferromagnet in 29 of 41, and gave moments to 30 of 43 that have no magnetic order."}, "notes": ["The moments are spins alone, and a site's is that within a sphere whose radius is about 0.4 of its atom's shortest bond.", "The values with spin–orbit coupling rest on a further run, with no atom moved and the spins started along c. All the others leave it out. A small change in an actinide's spin doesn't show that the coupling matters little.", "The polarisation is averaged over about 0.1 eV.", "A partly filled 5f shell has several states in r²SCAN, and a calculation can end in one that is up to 0.1 eV per atom above the lowest, with another gap and another ranking of the magnetic orders. In our tests, r²SCAN's volumes for metals with moments on plutonium ran from 6% too small to 10% too large.", "The moments on plutonium are the spins alone, without the orbital moment, which opposes the spin and is usually as large or larger. The real moments on plutonium, and their order, may be quite different, and in many such metals they vanish. With five 5f electrons plutonium's real moment is about 1 μB at most, and with six it is zero, so a larger spin here doesn't mean a larger real moment.", "The fillings of the 5f orbitals in these states weren't compared, so some of the difference between them may not be a coupling of the spins.", "r²SCAN can give a metal moments that are too large, or that the real one lacks, and can choose the wrong order.", "r²SCAN puts the magnetic metals Cr, Fe and Co too low in energy beside many of their compounds, so this crystal's energy above the hull may be too high."], "caution": "Some of these results are doubtful; see the notes after them.", "values": {"magnetic_order": "ferrimagnetic", "kind_of_order_is_decided_in_this_method": true, "net_moment_μB_per_formula_unit": 4.0, "magnetisation_T": 0.43, "site_moments_μB": {"Pu": 4.54, "Cr": -0.93}, "spin_polarisation_at_fermi_level_percent": 100, "whole_band_gap_of_the_insulating_spin_eV": 2.66, "with_spin_orbit": {"sizes_of_spin_moments_μB": {"Pu": 4.38, "Cr": 0.94}, "net_spin_moment_μB_per_formula_unit": 3.84}, "without_it_on_the_same_k_points": {"sizes_of_spin_moments_μB": {"Pu": 4.54, "Cr": 0.93}, "net_spin_moment_μB_per_formula_unit": 4.0}, "list_of_orders": [{"order": "parallel spins on Pu with Cr opposed", "energy_meV_per_magnetic_atom": 0}, {"order": "spins opposed in 2/3 of the Pu–Pu pairs at 4.57 Å and none at 6.01 Å", "energy_meV_per_magnetic_atom": 32}, {"order": "spins opposed in none of the Pu–Pu pairs at 4.57 Å and all at 6.01 Å", "energy_meV_per_magnetic_atom": 64}, {"order": "spins opposed in 2/3 of the Pu–Pu pairs at 4.57 Å and all at 6.01 Å", "energy_meV_per_magnetic_atom": 73}]}, "structure": {"cell": {"a": 4.567, "c": 6.008}, "sites": [["Pu", "1a", 0, 0, 0], ["Mg", "2d", "1/3", "2/3", 0.3737], ["Cr", "1b", 0, 0, 0.5], ["H", "2d", "1/3", "2/3", 0.0495], ["H", "6i", 0.1687, 0.8313, 0.668]], "relaxed_in": "r²SCAN", "starting_structure": "a calculated one from the Alexandria database"}, "ground_state": {"method": "r²SCAN", "program": "dft", "energy_above_hull_meV_per_atom": 58}, "notes_on_the_results": {"notes": ["By their coarse meshes of k-points, the list's energies can be several meV off.", "Spins are opposed in all of the Cr–Pu pairs at 3.00 Å.", "This is the lowest state found from 11 collinear starts. The list's distances and energies, per Pu or Cr atom, are from rougher runs with fewer k-points, on the structure relaxed from parallel spins. With the two compared states relaxed and with the full k-points, the best other state whose large spins aren't parallel lies 25 meV per Pu or Cr atom higher. The list leaves out further states, from +149 up.", "It is a half-metal, with its gap in the minority spin. DFT can miss strong correlation in the 5f bands of plutonium, so the real states at the Fermi level may be quite different."]}}